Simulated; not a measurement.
{"formula": "BaCrF4", "space_group": "I4/mcm", "property": "band gap", "method": {"name": "HSE06, without phonons or spin–orbit coupling", "program": "dft", "known_error": "In our tests on 44 magnetic insulators of 3d metals, HSE06 missed the measured gap, mostly an edge of absorption, by 0.7 eV on average, and was usually too wide."}, "notes": ["The least direct gap is taken within one spin.", "Excitations within a partly filled d shell can absorb light far below this gap.", "Coordinates of k are in the reciprocal axes of the conventional cell.", "The remaining notes are on the crystal's structure and ground state.", "r²SCAN+U can choose the wrong magnetic order, or give one to a crystal that really has none."], "caution": "The crystal's structure or ground state is in some doubt; see the notes after the results.", "values": {"band_gap_eV": 4.27, "gap_type": "between opposite spins", "valence_top_at": "zone-boundary point k = (0.5, 0.5, 0)", "conduction_bottom_at": "Γ", "least_direct_gap_eV": 5.02, "least_direct_gap_at": "Γ", "sizes_of_the_largest_moments_within_atomic_spheres_μB": {"Cr": 3.06}}, "structure": {"cell": {"a": 6.016, "c": 11.216}, "sites": [["Ba", "4a", 0, 0, 0.25], ["Cr", "4d", 0, 0.5, 0], ["F", "16l", 0.1654, 0.6654, 0.122]], "relaxed_in": "r²SCAN+U (U = 1 eV on Cr)", "starting_structure": "a guess, made by putting other elements into another crystal's structure, and relaxing or resizing it with learned potentials"}, "ground_state": {"method": "r²SCAN+U", "program": "dft", "energy_above_hull_meV_per_atom": 50, "band_gap_eV": 3.19, "magnetic_order": "ferromagnetic", "kind_of_order_is_decided_in_this_method": false}, "notes_on_the_results": {"notes": ["The valence top is in the majority spin, and the conduction bottom in the other.", "The remaining notes are on the crystal's structure and ground state.", "The lowest calculated mixture of competing phases rests on the fitted energy of Cr, with which that metal's compounds are usually off by 0.1 eV for each of its atoms, and seldom by over 0.3. Alloys and other metal-rich compounds of Cr are left out in r²SCAN+U, and one of them might lower the mixture.", "The magnetic order is undecided, since the lowest states are too close to rank with confidence.", "The gap depends on the order: in r²SCAN+U and on the same k-points, another state, with opposed spins and no net moment, has a gap that is 0.21 eV wider."]}, "run_times": {"this_property": ["HSE06 single point with band energies (12 atoms, 3×3×3 k-mesh, bands at 5 k-points, spin-polarised): 27 s on 16 vCPUs (AMD EPYC)."]}}